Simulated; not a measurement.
{"formula": "RbO3", "space_group": "P2_1/c", "property": "refractive index and optical absorption", "method": {"name": "r²SCAN by independent particles, moved to HSE06's gap, without excitons, local fields, phonons or spin–orbit coupling", "program": "dft", "known_error": "We have no test on magnets, and in our tests on 54 other crystals with direct gaps over 1.2 eV, it missed the refractive index measured below the gap by 3% on average."}, "notes": ["In a magnet one shift for all transitions is crude, and those within an ion's own shell, which colour many such crystals, are missing. Local fields, which are strong in a molecule or a molecular ion, would lower the index most along its bonds, and can halve the birefringence.", "The onsets share the error of HSE06's gap. We have no test on such magnets, and in our tests on 44 magnetic insulators of 3d metals HSE06 missed the measured gap by 0.7 eV on average.", "Coordinates of k are in the reciprocal axes of the conventional cell.", "The remaining notes are on the crystal's structure and ground state.", "r²SCAN can choose the wrong magnetic order, or give one to a crystal that really has none."], "caution": "The crystal's structure or ground state is in some doubt; see the notes after the results.", "structure": {"cell": {"a": 6.426, "b": 5.964, "c": 8.756, "beta": 122.49}, "sites": [["Rb", "4e", 0.2267, 0.2443, 0.0851], ["O", "4e", 0.0955, 0.5627, 0.7901], ["O", "4e", 0.2828, 0.7057, 0.8885], ["O", "4e", 0.3201, 0.7493, 0.5525]], "relaxed_in": "r²SCAN", "starting_structure": "a calculated one from the Materials Project"}, "values": {"refractive_index_at_long_wavelengths": 1.58, "electronic_permittivity": 2.5, "refractive_index_at_589_nm": 1.62, "refractive_index_at_589_nm_by_polarisation": {"at 5° from a": 1.47, "along b": 1.57, "nearly perpendicular to the ab plane": 1.8}, "birefringence_at_long_wavelengths": 0.281, "birefringence_at_589_nm": 0.335, "abbe_number": 18, "onset_of_direct_absorption_at_1_per_μm_eV": 3.38, "onset_above_band_gap_eV": 0.11, "onset_of_direct_absorption_at_10_per_μm_eV": 3.42, "direct_absorption_at_589_nm_per_μm": 0, "efficiency_of_an_ideal_solar_cell_0.5_μm_thick_by_direct_absorption_percent": 0.8}, "ground_state": {"method": "r²SCAN", "program": "dft", "energy_above_hull_meV_per_atom": 42, "magnetic_order": "antiferromagnetic"}, "notes_on_the_results": {"notes": ["Every transition is moved up by 1.63 eV, which makes the least direct gap 3.32 eV, as in HSE06. The band gap in HSE06 is 3.27 eV, and without phonons nothing is absorbed between the two.", "The transition across r²SCAN's least direct gap, at the zone-boundary point k = (0.5, 0, 0), is forbidden or nearly so: its Kane energy 2|p|²/m is under 0.01 eV. No transition at that point up to 3.0 eV higher has a mean Kane energy of 1 eV. But absorption is strong just above that gap, so the transition across the least direct gap doesn't describe the edge.", "The polarisations' onsets lie close together: their spread, from where one reaches 1 per μm to where all do, is 0.04 eV.", "Up to 10 eV, the mean ε₂, smoothed, has peaks of 0.52 at 3.4 eV, 5.7 at 4.6 eV, 0.13 at 5.9 eV and 2.2 at 9.2 eV.", "The remaining notes are on the crystal's structure and ground state.", "Where a spin is spread over several atoms, as here, the gap in r²SCAN was typically about half of HSE06's in our tests."]}, "run_times": {"this_property": ["HSE06 single point with band energies (16 atoms, 24 k-points, bands at 7 k-points, spin-polarised): 76 s on 16 vCPUs (AMD EPYC).", "r²SCAN single point with independent-particle optics, 2 runs (16 atoms, 150 k-points, spin-polarised): 47 s (1 k-point for the optics, 25 empty bands) and 4.6 min (57 empty bands) on 16 vCPUs (AMD EPYC).", "Together these used 1.8 vCPU-hours."]}}